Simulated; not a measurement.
{"formula": "PoO2", "space_group": "Fm-3m", "property": "point defect", "of": {"defect": "interstitial Po"}, "method": {"name": "r²SCAN supercell at one k-point, searched from several starting structures in PBEsol, relaxed in VASP, given its energies by single points in our DFT code, corrected for its size, and set against HSE06's band edges", "program": "VASP 6.6.1 for the supercells' structures, with our DFT code for their energies, our DFT code for the band edges and the permittivity, and pydefect 0.10.1 for the correction", "known_error": "This sort of defect wasn't checked systematically, but donors' levels deeper than 0.1 eV were 0.4 eV from measured ones on average, and anion vacancies' 0.6 eV; formation energies were 0.5 eV off for Schottky and Frenkel pairs, nearly all in halides, and a like calculation of neutral oxygen vacancies was 0.8 eV off. All those tests but the oxygen vacancies' had VASP's energies for the supercells, and not our DFT code's. The cells weren't relaxed again in our DFT code, which would usually change the energies only slightly. A capture's relaxation and emission peak are more sensitive to that."}, "notes": ["Charges from +6 to +2 were calculated, in a supercell of 60 atoms whose images lie 10.2 Å apart. There, at one mean-value k-point, away from Γ, VASP relaxed 18 defect structures with PBEsol, and then, with r²SCAN, the best at each charge that the defect held. A relaxation stops, often at its first step in the second functional, once it is predicted to gain under 4 meV more in the first or 8 meV in the second, and that gain is counted. One that runs out of steps may have up to 50 meV left. The size correction (after Kumagai and Oba) uses a static permittivity of over 200.", "The remaining notes are on the crystal's structure and ground state.", "A real form can lie above another if it is made at high pressure or temperature. DFT can also misrank two forms, as r²SCAN puts rutile above anatase, and hcp Co above bcc.", "Nearly all the compounds of Po from which the hull is built are copies of like elements' compounds, so a missing competing phase is likelier than usual.", "Without spin–orbit coupling, the gap in r²SCAN of a compound of Pb, Bi or Po can be far wider than the real one, as it is in PbTe and Bi₂Te₃.", "With spin–orbit coupling a gap in r²SCAN is usually too narrow, so it needn't be nearer the real one than the gap without."], "caution": "The crystal's structure or ground state is in some doubt; see the notes after the results.", "structure": {"cell": {"a": 5.453}, "sites": [["Po", "4a", 0, 0, 0], ["O", "8c", 0.25, 0.25, 0.25]], "relaxed_in": "r²SCAN", "starting_structure": "a measured one from the Crystallography Open Database"}, "values": {"host_band_gap_eV": 2.58, "stable_charges": null, "transition_levels": [{"charges": "+6/+5", "above_valence_band_eV": 0.9, "below_conduction_band_eV": 1.69}, {"charges": "+5/+4", "above_valence_band_eV": 0.96, "below_conduction_band_eV": 1.62}, {"charges": "+4/+2", "above_valence_band_eV": 1.56, "below_conduction_band_eV": 1.03}], "formation_energy_with_fermi_level_at_valence_band_top_eV": {"+6": -4.07, "+5": -3.17, "+4": -2.21, "+2": 0.91}, "formation_energy_with_fermi_level_in_mid_gap_eV": 2.95, "growth_for_these_energies": {"favours_the_defect": "most", "chemical_potentials_from_elements_at_0_K_eV": {"Po": 0.0}, "in_equilibrium_with": ["elemental Po"]}, "opposite_growth": {"chemical_potentials_from_elements_at_0_K_eV": {"Po": -0.85}, "in_equilibrium_with": ["O₂ gas at 1000 K and 1 bar"], "adds_to_formation_energy_eV": 0.85}, "unpaired_electrons": {"+6": 0, "+5": 1, "+4": 0, "+2": 0}, "capture_of_a_carrier": {"charge_before": 5, "captures": "electron", "zero_phonon_line_eV": 1.62, "relaxation_energy_eV": 0.2, "mean_phonon_energy_meV": null, "huang_rhys_factor": null, "classical_barrier_to_nonradiative_capture_eV": null, "emission_peak_if_radiative_eV": 1.42, "emission_width_at_300_K_eV": 0.37}}, "ground_state": {"method": "r²SCAN", "program": "our DFT code", "energy_above_hull_meV_per_atom": 73, "magnetic_order": "none"}, "notes_on_the_results": {"notes": ["Aligned by the mean electrostatic potential, HSE06's valence-band top lies 0.51 eV below r²SCAN's, and its conduction-band bottom 0.13 eV above r²SCAN's, whose gap is 1.94 eV with the supercell's settings. These values leave out spin–orbit coupling, which narrows the ground state's gap by 0.62 eV. Unless it is said below, a deep level stays put while those edges move, so its depth changes by that edge's shift.", "The formation energies and levels are from single points in our DFT code with r²SCAN, at the same k-point, on the structures that VASP relaxed: the perfect cell's and the defect's at charges of +6, +5, +4, +3 and +2. The elements' energies are our DFT code's too, as the chemical potentials are. The structures, the spins, the orbitals that decide which states count, the band masses and the relaxation that follows a capture are VASP's. So are r²SCAN's own gap and band edges above.", "The level (+4/+2) takes more than one electron at once (negative U), and there the charge +3 lies 1.01 eV higher by a hydrogen-like estimate.", "At a charge of +4, it has 4 O at 2.13 to 2.16 Å. At a charge of +5, with one unpaired electron and 78% of the atoms' spin on six O and one Po, it has 5 O at 2.08 to 2.35 Å, and 2 O atoms have moved 1.3 to 1.5 Å off their sites. At a charge of +2, it has 4 O at 2.15 Å, and one Po atom has moved 1.4 Å away from it. At a charge of +6, it has 5 O at 2.10 to 2.34 Å, and 2 O atoms have moved 1.4 to 1.5 Å off their sites.", "At a charge of +5 the defect can capture an electron from the conduction-band bottom, which frees 1.62 eV. The atoms then move, and give 0.20 eV to phonons, so the emission peaks at 1.42 eV. Of that relaxation, 0.07 eV is the correction for the cell's size, mostly for the ions' polarisation beyond it. The motion and its forces are only those within the cell. By the forces that set off that motion, the phonons' mean energy is 120 meV, and so the Huang–Rhys factor is 1.7. That makes the band 0.36 eV wide at half its height in the cold, and 0.37 eV at 300 K. The two states' parabolas cross 2.5 eV up, which is the classical barrier to capture without light. Any error in HSE06's gap passes into these energies. The atoms' path between the two charges isn't known, so the phonons' energy, the Huang–Rhys factor and the barrier can't be trusted. In our tests in GaN, this method's emission peaks were 0.15 to 0.9 eV too low.", "No run was made at a negative charge, since the search stops where PBEsol shows no level of the defect's own for more electrons, so such a state isn't ruled out. At a charge of +6 the correction for the cell's size is 2.2 eV. It takes the charge as a point, and hasn't been tested here at so high a charge, so what rests on that state is less sure than usual. No search was made for a distortion that traps its electron on the host's atoms, and one so light is taken to stay free.", "A separate search, for the crystal's doping limits, found this defect lower, with a formation energy at the valence-band top of −4.70 eV at a charge of +7 (for a charged state, that is VASP's energy plus the two codes' difference in this study). So which charges are stable isn't settled, nor is any level or energy that this undercuts. No charge more negative than +2 was calculated. The defect may rearrange again to take more carriers, so which of those are stable isn't known.", "These numbers aren't settled, and are only for information. The charges that came out stable are +6, +5, +4, +2, +1 and 0. With the Fermi level at the valence-band top, the formation energy came out at 3.48 eV at a charge of +1 and 6.07 eV at 0. Counted from the valence-band top, the runs put the level (+2/+1) at 2.58 eV and the level (+1/0) at 2.58 eV.", "O₂ is taken as no richer than at 1000 K and 1 bar, and all else is at 0 K. With the Fermi level less than 0.68 eV above the valence-band top its energy is below zero, so it would form until it had pushed the Fermi level back.", "The size correction reaches 2.2 eV, so the energy at a charge of +6, +5 and +4 is less sure. The charge +5 is stable by only 0.03 eV, which is within this method's error, so it may not be stable at all. Each charge's spin was chosen at a k-point that splits degenerate levels, and in PBEsol unless another came close there, so a higher one may be the true one. Only the nearest neighbours are listed, so longer bonds may be left out. In such a compound of Po, HSE06's gap may be too wide as well as too narrow, and the levels' depths err with it. The edges' error also passes into the formation energies of charged states, and of those with a shallow or localised carrier.", "The remaining notes are on the crystal's structure and ground state.", "Its volume ends 9% smaller than in the measured structure from which it began, which is beyond the usual error.", "The crystal lies 73 meV per atom above another structure of this formula, one built by analogy with a form of TeO₂, in space group Pbca."]}, "run_times": {"this_property": ["Our DFT code, r²SCAN single point, 7 runs: from 2 s (3 atoms, 6×6×6 k-mesh) to 75 s (61 atoms, 1 k-point, spin-polarised, charged cell) on 4 vCPUs, summing to 5.1 min.", "Our DFT code, HSE06 single point with band energies (3 atoms, 6×6×6 k-mesh, bands at 2 k-points): 9 s on 16 vCPUs (AMD EPYC).", "Our DFT code, r²SCAN single point with band energies (3 atoms, 432 k-points, bands at 4 k-points): 2 s on 4 vCPUs (AMD EPYC).", "Our DFT code, r²SCAN DFPT Γ-point phonons, permittivity and Born charges with their ground state (3 atoms, 6×6×6 k-mesh, 6×6×6 k-mesh for the field's response in a reduced basis, 10×10×10 k-mesh for the sum of the electric susceptibility): 22 s on 4 vCPUs (Intel Xeon 6975P-C).", "Our DFT code, r²SCAN DFPT Γ-point phonons with their ground state (3 atoms, 1,024 k-points): 1.9 min on 4 vCPUs (AMD EPYC 7R43).", "pydefect, finite-size charge corrections, 27 runs: 1 to 3 s each on 4 vCPUs (AMD EPYC), summing to 59 s.", "Its runs, timed or not, include those on the perfect crystal, and any on an element, but not those behind its hull of competing phases."]}}